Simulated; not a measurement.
{"formula": "LaSc4Al5", "space_group": "P4/mmm", "property": "orbital make-up of the electronic states", "method": {"name": "r²SCAN, with Löwdin's projections of the states", "program": "our DFT code", "known_error": "In our tests on 61 crystals, our DFT code and VASP agreed within 0.05 eV on a centre and 1 point on a share nine times in ten, but another choice of orbitals often changes a share by 10 to 60% of itself, and typically moves a centre by 0.1 eV, or by 0.3 for an early metal's d and 0.7 for a metal's p."}, "notes": ["Our DFT code projects the states on free atoms' orbitals, made orthogonal by Löwdin's method, and our own script averages over energy, so counts and shares are approximate.", "A shell's centre is the mean energy of the middle 80% of its filled states, over all its element's atoms, and its marks are the means around their 10% and 90% points. Its count includes its share of the bonds, so a formally empty shell has one too.", "Energies are from the Fermi level, and states are counted down to −12 eV, or −17 for La 5d, Sc 3d and Al 3p. A shell may have gaps between its marks, so its centre is a mean and needn't be a level. Weight in a distant band can pull a mark far out, and the centre too.", "Densities of states are of both spins, and are converged to about 5%, except beside narrow peaks and in dips. Those at the Fermi level are averaged over about 0.1 eV, so beside a steep edge they take in its tail.", "The rest of the states lies in shells that aren't named, such as most elements' outer s, or in no orbital, as between the atoms. Most metals' empty p shells aren't projected on, so their neighbours' counts and shares take in part of that weight.", "The d shells of La and Sc are wide enough to take in part of the neighbours' states, so their weight in the filled states and at the Fermi level can be too high.", "The f shell of La is empty in the free atom, so its count is mixed in from other states, and its weight in the filled states and at the Fermi level depends much on the projection."], "values": {"filled_shells": {"La 5d": {"electrons_per_atom": 2.4, "centre_eV": -1.93, "lower_mark_eV": -5.2, "upper_mark_eV": -0.3}, "La 4f": {"electrons_per_atom": 0.2, "centre_eV": -0.99, "lower_mark_eV": -3.1, "upper_mark_eV": -0.1}, "Sc 3d": {"electrons_per_atom": 2.0, "centre_eV": -1.84, "lower_mark_eV": -4.8, "upper_mark_eV": -0.3}, "Al 3p": {"electrons_per_atom": 2.3, "centre_eV": -2.5, "lower_mark_eV": -5.7, "upper_mark_eV": -0.8}}, "states_at_the_fermi_level_per_eV_per_atom": 0.43, "mean_states_per_eV_per_atom_in_ranges_from_the_fermi_level": {"−1.5 to 0 eV": 0.55, "−0.3 to 0 eV": 0.48, "0 to 0.3 eV": 0.43, "0 to 1.5 eV": 1.02}, "shares_at_the_fermi_level_percent": {"Sc 3d": 48, "Al 3p": 21, "La 5d": 14, "La 4f": 4, "the rest": 13}, "states_at_the_fermi_level_per_eV_per_atom_of_its_element": {"La 5d": 0.6, "La 4f": 0.17, "Sc 3d": 0.51, "Al 3p": 0.18}}, "structure": {"cell": {"a": 3.453, "c": 17.39}, "sites": [["La", "1a", 0, 0, 0], ["Sc", "2g", 0, 0, 0.2179], ["Sc", "2g", 0, 0, 0.4063], ["Al", "1d", 0.5, 0.5, 0.5], ["Al", "2h", 0.5, 0.5, 0.1265], ["Al", "2h", 0.5, 0.5, 0.3122]], "relaxed_in": "r²SCAN", "starting_structure": "a calculated one from the Alexandria database"}, "ground_state": {"method": "r²SCAN", "program": "our DFT code", "energy_above_hull_meV_per_atom": 34, "magnetic_order": "none"}, "notes_on_the_results": {"notes": ["Within 1.5 eV of the Fermi level the density of states, per eV and atom and averaged over about 0.1 eV, is highest (1.59) at the upper end of that range. Within 1.5 eV of the Fermi level it is lowest (0.40) at +0.10 eV."]}, "run_times": {"this_property": ["Our DFT code, r²SCAN single point with density of states (10 atoms, 300 k-points, 1,444-point k-mesh for the density of states): 15 s on 16 vCPUs (AMD EPYC)."]}}